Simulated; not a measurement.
{"formula": "Yb4Mn2Sn5", "space_group": "C2/m", "property": "relaxed structure and formation energy", "method": {"name": "r²SCAN", "program": "dft", "known_error": "On magnetic metals in our tests, it missed measured formation enthalpies by 0.08 eV per atom and volumes by 2% on average. Its competing phases and elements may have used any of our builds. Put on one zero, their energies agreed within 0.13 meV per atom in nine of ten, but about one magnetic run in fifty ended in another state."}, "notes": ["A learned potential took the relaxation's first steps, and DFT finished it. No distortion of lower symmetry was looked for, except any that an order of spins or orbitals brings, so the crystal may be unstable against one.", "The hull is built from a list of measured and predicted phases of these elements, in the same method. Most of those were relaxed by a learned potential and then loosely by DFT, which in a few left the potential's cell as it was.", "In our tests the cohesive energies of 22 transition metals missed by 0.4 eV per atom on average, and a compound carries its elements' errors in proportion.", "The states at the Fermi level are averaged over about 0.1 eV.", "A label such as Yb1 counts that element's sites, in the structure's order.", "Our list of phases has no other structure of this formula, so none was compared.", "r²SCAN binds trivalent Yb too weakly, by about 0.6 eV for each Yb atom beyond its usual error, and divalent YbCl₂ by 0.4, in our tests against measurement. It also puts Yb's filled 4f levels too high, which narrows the gap of a compound of divalent Yb or closes it. r²SCAN puts grey tin, the reference for Sn, about 0.1 eV per atom too far below white tin, the metal (against the real difference in Mehl et al., arXiv:2010.07168). So a metal's formation energy can be about 0.1 eV too high for each Sn atom, as our fit to measured intermetallics also finds, with a wide scatter. That changes its energy above the hull only where elemental Sn is a competing phase.", "r²SCAN can give a metal moments that are too large, or that the real one lacks, and can choose the wrong order."], "values": {"formation_energy_eV_per_atom": -0.587, "energy_above_hull_meV_per_atom": 0, "cohesive_energy_eV_per_atom": 3.39, "band_gap_eV": 0.0, "states_at_fermi_level_per_eV_per_atom": 0.72, "unenhanced_sommerfeld_coefficient_mJ_per_K2_per_mol_of_atoms": 1.71, "density_g_per_cm3": 8.33, "volume_Å3_per_atom": 25.28, "magnetic_order": "antiferromagnetic", "kind_of_order_is_decided_in_this_method": true, "net_moment_μB_per_formula_unit": 0.0, "formation_energy_with_spin_orbit_eV_per_atom": -0.59, "band_gap_with_spin_orbit_eV": 0.0, "states_at_fermi_level_with_spin_orbit_per_eV_per_atom": null, "dimensions_of_bonding": 3, "is_polar": false, "nearest_neighbours_Å": {"Mn–Sn": 2.74, "Sn–Sn": 2.83, "Yb–Sn": 3.13}, "neighbours": {"Yb1": "7 Sn at 3.13 to 3.50 Å, 1 Mn at 3.58 Å and 2 Yb at 3.74 and 3.81 Å", "Yb2": "8 Sn at 3.25 to 3.50 Å, 3 Mn (1 at 3.26 and 2 at 3.51 Å) and 3 Yb (1 at 3.74, 1 at 3.80 and 1 at 3.81 Å)", "Mn": "4 Sn (1 at 2.74 and 3 at 2.76 Å), 2 Mn at 3.04 Å and 4 Yb (1 at 3.26, 2 at 3.51 and 1 at 3.58 Å)", "Sn1": "4 Sn (2 at 3.12 and 2 at 3.25 Å) and 8 Yb at 3.50 Å", "Sn2": "1 Mn at 2.74 Å, 2 Sn at 2.83 and 3.12 Å and 6 Yb (2 at 3.13, 2 at 3.25 and 2 at 3.31 Å)", "Sn3": "3 Mn at 2.76 Å, 5 Yb (2 at 3.16, 1 at 3.22 and 2 at 3.30 Å) and 1 Sn at 3.25 Å"}, "lowest_mixture_of_other_formulas": [{"formula": "YbMnSn", "space_group": "Pnma", "share_of_atoms": 0.545, "formation_energy_eV_per_atom": -0.523, "structure_is_by_analogy": true}, {"formula": "Yb3Sn5", "space_group": "Cmcm", "share_of_atoms": 0.364, "formation_energy_eV_per_atom": -0.589, "structure_is_from": "the Materials Project"}, {"formula": "YbSn", "space_group": "Cmcm", "share_of_atoms": 0.091, "formation_energy_eV_per_atom": -0.736, "structure_is_by_analogy": true}], "energy_above_that_mixture_meV_per_atom": -21}, "structure": {"cell": {"a": 16.74, "b": 4.538, "c": 7.612, "beta": 105.87}, "sites": [["Yb", "4i", 0.352, 0, 0.0677], ["Yb", "4i", 0.423, 0, 0.6432], ["Mn", "4i", 0.2245, 0, 0.6064], ["Sn", "2a", 0, 0, 0], ["Sn", "4i", 0.0685, 0, 0.6577], ["Sn", "4i", 0.1941, 0, 0.2317]], "relaxed_in": "r²SCAN", "before_relaxation": {"source": "a calculated one from the Materials Project", "space_group": "C2/m", "cell": {"a": 16.72, "b": 4.621, "c": 7.694, "beta": 107.44}, "sites": [["Yb", "4i", 0.3497, 0, 0.0624], ["Yb", "4i", 0.4205, 0, 0.6368], ["Mn", "4i", 0.224, 0, 0.6114], ["Sn", "2a", 0, 0, 0], ["Sn", "4i", 0.0708, 0, 0.6614], ["Sn", "4i", 0.1959, 0, 0.2441]]}}, "notes_on_the_results": {"notes": ["The values with spin–orbit coupling rest on a further run, with no atom moved and the spins started along c. All the others leave it out. The states vary steeply with energy near the Fermi level, so their average can be far from the density at that level itself.", "The formation energy is relative to fcc Yb, antiferromagnetic δ-Mn (lower in r²SCAN than its usual form) and grey Sn.", "The YbSn in the mixture lies 13 meV per atom below a measured form, which is in space group P4/mmm (COD 1541076).", "The relaxed crystal is itself among the listed phases, one from the Materials Project, and the Materials Project or the COD lists a sample in its space group."]}, "run_times": {"relaxation_and_ground_state": ["The learned potential PET-OMat, first guess at the structure, which DFT may not use (11 atoms): 9 s on 4 vCPUs (Intel Xeon).", "r²SCAN single point (11 atoms, 36 k-points, spin-polarised): 22 s on 4 vCPUs (AMD EPYC).", "r²SCAN single point, 13 runs (spin-polarised): from 13 s (11 atoms, 160 k-points, light settings) to 62 s (22 atoms, 96 k-points, light settings) on 16 vCPUs (AMD EPYC), summing to 7.5 min.", "r²SCAN relaxation, 2 runs (11 atoms, 160 k-points, spin-polarised): 45 s (7 steps) and 48 s (5 steps) on 16 vCPUs (AMD EPYC).", "r²SCAN single point with band energies (11 atoms, 405 k-points, bands at 241 k-points, spin-polarised): 1.8 min on 16 vCPUs (AMD EPYC).", "r²SCAN single point with density of states (11 atoms, 80 k-points, 640-point k-mesh for the density of states, spin-polarised): 52 s on 16 vCPUs (AMD EPYC).", "r²SCAN+SOC single point with density of states (11 atoms, 80 k-points, 640-point k-mesh for the density of states): 3.5 min on 16 vCPUs (AMD EPYC).", "Together these used 4.1 vCPU-hours."]}}